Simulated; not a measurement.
{"formula": "Na3LiZr2Se6", "space_group": "C2/m", "property": "effective masses", "method": {"name": "r²SCAN without spin–orbit coupling or phonons, as the bare bands' conductivity masses, averaged over each edge's carriers at 300 K", "program": "The DFT code and BoltzTraP2 26.3.1", "known_error": "In our tests against HSE06 with spin–orbit coupling, r²SCAN's mean masses were 8% off for the electrons of 12 semiconductors and 13% off for the holes of nine, which were mostly too light."}, "notes": ["A carrier's mass is the harmonic mean over directions.", "The distance to the next band is the least at one k-point, among the states within 0.1 eV of the edge.", "Coordinates of k are in the reciprocal axes of the conventional cell.", "The remaining notes are on the crystal's structure and ground state.", "The gap in r²SCAN is typically 20 to 30% too narrow, by our tests."], "structure": {"cell": {"a": 6.844, "b": 11.856, "c": 7.225, "beta": 108.46}, "sites": [["Na", "2a", 0, 0, 0], ["Na", "4g", 0, 0.3378, 0], ["Li", "2d", 0, 0.5, 0.5], ["Zr", "4h", 0, 0.1676, 0.5], ["Se", "4i", 0.2274, 0, 0.7215], ["Se", "8j", 0.2476, 0.3267, 0.7218]], "relaxed_in": "r²SCAN", "starting_structure": "a calculated one, made by putting other elements into a structure from the Materials Project or the Crystallography Open Database and relaxing it with the learned potential PET-OMat"}, "values": {"electron_mass_mₑ": 0.74, "electron_masses_by_direction_mₑ": {"along b": 0.55, "at 14° from [101]": 0.64, "at 11° from [10−1]": 1.5}, "electron_density_of_states_mass_mₑ": 0.85, "effective_density_of_conduction_states_at_300_K_per_cm3": 2e+19, "conduction_bottom_at": "zone-boundary point k = (0, 1, 0)", "distance_to_the_next_conduction_band_eV": 0.22, "hole_mass_mₑ": 0.69, "hole_masses_by_direction_mₑ": {"along a": 0.49, "along b": 0.49, "normal to the ab plane": 4.5}, "hole_density_of_states_mass_mₑ": 1.4, "effective_density_of_valence_states_at_300_K_per_cm3": 4e+19, "valence_top_at": "Γ", "distance_to_the_next_valence_band_eV": 0.0}, "ground_state": {"method": "r²SCAN", "program": "dft", "energy_above_hull_meV_per_atom": 0, "magnetic_order": "none"}, "run_times": {"this_property": ["r²SCAN single point with band energies, 6 runs (12 atoms, 36 k-points): from 8 s (bands at 64 k-points) to 23 s (bands at 296 k-points) on 16 vCPUs, summing to 89 s.", "BoltzTraP2, band interpolation and Boltzmann transport (12 atoms, 6 bands, 692 irreducible k-points): 26 s on 4 vCPUs (Intel Xeon).", "Together these used 25 vCPU-minutes."]}}